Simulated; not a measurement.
{"formula": "PtIrTe4", "space_group": "P2/m", "property": "optical response and colour of a metal", "method": {"name": "r²SCAN+rVV10", "program": "dft", "known_error": "In our tests on 21 metals, its reflectance near 633 nm missed the measured one by 4 percentage points in the median, but by 19 to 28 in copper, TiN and AuAl₂, and in an earlier test by 38 in VN."}, "notes": ["The spectrum is that of independent particles, without local fields or spin–orbit coupling. The free electrons' damping isn't calculated, but taken as 0.1 eV. The transitions between bands are smeared by 0.1 eV, and their lifetimes, which would smooth peaks and dips, are left out.", "A reflectance is a flat surface's at normal incidence, and the colour is that of its mirror reflection in daylight. They and ε are means over polarisations. The film is free-standing and has that mean ε, and the sunlight is AM1.5G. The sphere is far smaller than the wavelength, and a value for a range is a mean over photon energy.", "Local fields would change ε most for light polarised perpendicular to its layers.", "The lowest plasmon is taken as the first energy at which ε₁ rises through zero with an ε₂ under 2, or under 5 if that zero is sharp. The strongest peak of energy loss can lie far higher. Over 8 eV ε₁ often grazes zero, so the plasmon can be many eV wide, and another zero could have counted. Its energy hasn't been tested against measurement."], "structure": {"cell": {"a": 5.324, "b": 4.006, "c": 6.937, "beta": 90.46}, "sites": [["Pt", "1a", 0, 0, 0], ["Ir", "1f", 0, 0.5, 0.5], ["Te", "2m", 0.2538, 0, 0.3414], ["Te", "2n", 0.251, 0.5, 0.8304]], "relaxed_in": "r²SCAN+rVV10", "starting_structure": "a calculated one from the Alexandria database"}, "values": {"unscreened_plasma_energy_of_free_electrons_eV": 4.15, "least_unscreened_plasma_energy_over_polarisations_eV": 3.34, "polarisation_of_plasmon_and_onset": "in the direction in which the crystal conducts best", "lowest_plasmon_eV": 19.34, "interband_onset_eV": null, "reflectance_percent": {"450 nm": 55, "550 nm": 53, "633 nm": 54, "650 nm": 55}, "permittivity_at_633_nm": {"ε1": 2.2, "ε2": 22}, "interband_ε2": {"0.5 eV": 12, "0.75 eV": 22, "1 eV": 28, "1.25 eV": 27, "1.5 eV": 25, "2 eV": 21, "3 eV": 13, "5 eV": 7.8}, "colour_CIELAB": {"L*": 78, "a*": 0, "b*": -1, "C*": 1}, "sunlight_absorbed_by_an_opaque_piece_percent": 45, "daylight_through_a_10_nm_film_percent": 21, "width_of_hyperbolic_range_eV": 0.0, "absorption_of_a_small_sphere_in_water_um2_per_um3": {"400 to 700 nm": 14, "700 to 1350 nm": 4.5}, "mean_interband_ε2_from_800_to_2500_nm": 24}, "ground_state": {"method": "r²SCAN+rVV10", "program": "dft", "energy_above_hull_meV_per_atom": 0, "magnetic_order": "none"}, "notes_on_the_results": {"notes": ["The free electrons' plasma energy is 4.15 eV (4.6 nearly perpendicular to the ab plane, 4.4 along b and 3.3 at 8° from a). The plasmon is given for light polarised in the direction in which the crystal conducts best. That polarisation's ε₁ first rises through zero at 0.71 eV, but with an ε₂ of 33 that is too damped to count as a plasmon. The lowest zero that is sharp, or has little loss, is the plasmon at 19.34 eV.", "Up to 8 eV, the mean ε₂ of the transitions between bands has a local peak of 27 at 1.1 eV. For light polarised in the direction in which the crystal conducts best, the ε₂ of the transitions between bands is already over 1 at 0.3 eV, the lowest energy that is looked at, so no onset is given. A clear window, in which it stays under 1 just above the plasmon, is looked for only where the plasmon lies under 5 eV.", "At 633 nm, by axis, ε is −2.5 + 18i at 11° from c, 2.4 + 26i along b and 6.6 + 22i at 11° from a. Depending on the polarisation, the reflectance runs from 52 to 56%, a contrast of 4 points.", "The absorption of a small sphere of it in water has no strong, clear peak between 0.5 and 5 eV, but rises to 64 μm² per μm³ by 5 eV. The sphere's plasmon needs ε₁ near −3.5 and a small ε₂.", "From 2.11 eV to 3.18 eV, ε₁ is negative for one polarisation and positive for another, and that is the widest of several such stretches. But to count as hyperbolic it has to be larger in size than ε₂ in both, and no such range is 0.05 eV wide. Within that stretch it comes nearest at 2.53 eV, where ε is −4.8 + 21i at 18° from c and 4.2 + 18i at 18° from a."]}, "run_times": {"this_property": ["r²SCAN+rVV10 single point with independent-particle optics (6 atoms, 384 k-points, 192-point k-mesh for the optics, 102 bands, k·p interpolation between the k-points): 74 s on 4 vCPUs (AMD EPYC)."]}}